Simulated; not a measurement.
{"formula": "KFePO4", "space_group": "P2_1/c", "property": "refractive index and optical absorption", "method": {"name": "r²SCAN+U by independent particles, moved to HSE06's gap, without excitons, local fields, phonons or spin–orbit coupling", "program": "dft", "known_error": "We have no test on magnets, and in our tests on 54 other crystals with direct gaps over 1.2 eV, it missed the refractive index measured below the gap by 3% on average."}, "notes": ["In a magnet one shift for all transitions is crude, and those within an ion's own shell, which colour many such crystals, are missing.", "The onsets share the error of HSE06's gap. In our tests on 44 magnetic insulators of 3d metals, HSE06 missed the measured gap, mostly an edge of absorption, by 0.7 eV on average, and was usually too wide.", "The remaining notes are on the crystal's structure and ground state.", "In our tests on oxides, the gap in r²SCAN with a U missed measured ones by 0.5 eV on average, and was about as often too wide as too narrow.", "r²SCAN+U can choose the wrong magnetic order, or give one to a crystal that really has none."], "caution": "The crystal's structure or ground state is in some doubt; see the notes after the results.", "structure": {"cell": {"a": 9.632, "b": 8.683, "c": 11.035, "beta": 116.62}, "sites": [["K", "4e", 0.0323, 0.0041, 0.3422], ["K", "4e", 0.437, 0.5262, 0.1735], ["Fe", "4e", 0.1498, 0.6278, 0.5594], ["Fe", "4e", 0.3486, 0.1526, 0.9563], ["P", "4e", 0.1946, 0.191, 0.1491], ["P", "4e", 0.3017, 0.7179, 0.371], ["O", "4e", 0.0391, 0.1073, 0.1171], ["O", "4e", 0.1699, 0.1566, 0.5768], ["O", "4e", 0.185, 0.7082, 0.7371], ["O", "4e", 0.2631, 0.7286, 0.9854], ["O", "4e", 0.2827, 0.0742, 0.0982], ["O", "4e", 0.2867, 0.5413, 0.3524], ["O", "4e", 0.29, 0.2014, 0.3041], ["O", "4e", 0.4689, 0.7336, 0.9029]], "relaxed_in": "r²SCAN+U (U = 2.5 eV on Fe)", "starting_structure": "a calculated one from the Materials Project"}, "values": {"refractive_index_at_long_wavelengths": 1.62, "electronic_permittivity": 2.62, "refractive_index_at_589_nm": 1.64, "birefringence_at_long_wavelengths": 0.008, "birefringence_at_589_nm": 0.009, "abbe_number": 48, "onset_of_direct_absorption_at_1_per_μm_eV": 4.37, "onset_above_band_gap_eV": 0.62, "onset_of_direct_absorption_at_10_per_μm_eV": 5.96, "direct_absorption_at_589_nm_per_μm": 0, "efficiency_of_an_ideal_solar_cell_0.5_μm_thick_by_direct_absorption_percent": 0.0}, "ground_state": {"method": "r²SCAN+U", "program": "dft", "energy_above_hull_meV_per_atom": 0, "magnetic_order": "ferrimagnetic"}, "notes_on_the_results": {"notes": ["Every transition is moved up by 0.67 eV, which makes the least direct gap 3.75 eV, as in HSE06. That is also its band gap.", "The transition across r²SCAN+U's least direct gap, at Γ, is forbidden or nearly so: its Kane energy 2|p|²/m is under 0.01 eV. The first transition at that point whose mean Kane energy is 1 eV or more lies 2.76 eV higher.", "Direct absorption that is under 1 per μm, but can still matter in a thick piece, begins at the least direct gap of 3.75 eV.", "Some polarisation reaches 1 per μm at 4.36 eV, and each has done so by 4.76 eV. But they don't all reach it at once until 5.25 eV.", "Up to 11 eV, the mean ε₂, smoothed by 0.1 eV, has a peak of 0.25 at 4.5 eV.", "The remaining notes are on the crystal's structure and ground state.", "The lowest calculated mixture of competing phases rests on the fitted energy of Fe, with which that metal's compounds are usually off by 0.1 eV for each of its atoms, and seldom by over 0.3. Alloys and other metal-rich compounds of Fe are left out in r²SCAN+U, and one of them might lower the mixture.", "Its opposed Fe moments are equal, as in an antiferromagnet, and it counts as ferrimagnetic only because no symmetry relates their sites."]}, "run_times": {"this_property": ["HSE06 single point with band energies (56 atoms, 8 k-points, bands at 4 k-points, spin-polarised): 6.9 min on 32 vCPUs (AMD EPYC).", "r²SCAN+U single point with independent-particle optics (56 atoms, 60 k-points, 30-point k-mesh for the optics, 429 bands, k·p interpolation between the k-points, spin-polarised): 2.4 min on 16 vCPUs (AMD EPYC).", "r²SCAN+U single point with independent-particle optics (56 atoms, 60 k-points, 1 k-point for the optics, 129 empty bands, spin-polarised): 5.2 min on 16 vCPUs (Intel Xeon).", "Together these used 5.7 vCPU-hours."]}}